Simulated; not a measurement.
{"formula": "AuHfN", "space_group": "I4/mmm", "property": "orbital make-up of the electronic states", "method": {"name": "r²SCAN, with Löwdin's projections of the states", "program": "our DFT code", "known_error": "In our tests on 61 crystals, our DFT code and VASP agreed within 0.05 eV on a centre and 1 point on a share nine times in ten, but another choice of orbitals often changes a share by 10 to 60% of itself, and typically moves a centre by 0.1 eV, or by 0.3 for an early metal's d and 0.7 for a metal's p."}, "notes": ["Our DFT code projects the states on free atoms' orbitals, made orthogonal by Löwdin's method, and our own script averages over energy, so counts and shares are approximate.", "A shell's centre is the mean energy of the middle 80% of its filled states, over all its element's atoms, and its marks are the means around their 10% and 90% points. Its count includes its share of the bonds, so a formally empty shell has one too.", "What a shell has below the lowest energy that is counted, as in the 2s bands of N, O and F, is left out, so its count can be short.", "Energies are from the Fermi level, and states are counted down to −12 eV. A shell may have gaps between its marks, so its centre is a mean and needn't be a level. Weight in a distant band can pull a mark far out, and the centre too.", "Densities of states are of both spins, and are converged to about 5%, except beside narrow peaks and in dips. Those at the Fermi level are averaged over about 0.1 eV, so beside a steep edge they take in its tail.", "These states are calculated without spin–orbit coupling, which would split Au 5d and Hf 5d."], "caution": "Some of these results are doubtful; see the notes after them.", "values": {"filled_shells": {"Au 5d": {"electrons_per_atom": 9.6, "centre_eV": -5.01, "lower_mark_eV": -6.6, "upper_mark_eV": -3.4}, "Hf 5d": {"electrons_per_atom": 2.2, "centre_eV": -4.84, "lower_mark_eV": -6.6, "upper_mark_eV": -2.0}, "N 2p": {"electrons_per_atom": 4.1, "centre_eV": -4.5, "lower_mark_eV": -6.3, "upper_mark_eV": -2.4}}, "states_at_the_fermi_level_per_eV_per_atom": 0.21, "mean_states_per_eV_per_atom_in_ranges_from_the_fermi_level": {"−1.5 to 0 eV": 0.14, "−0.3 to 0 eV": 0.16, "0 to 0.3 eV": 0.22, "0 to 1.5 eV": 0.34}, "shares_at_the_fermi_level_percent": {"Hf 5d": 35, "N 2p": 7, "Au 5d": 7, "the rest": 51}, "states_at_the_fermi_level_per_eV_per_atom_of_its_element": {"Au 5d": 0.04, "Hf 5d": 0.22, "N 2p": 0.046}}, "structure": {"cell": {"a": 3.866, "c": 12.982}, "sites": [["Au", "4c", 0, 0.5, 0], ["Hf", "4e", 0, 0, 0.1829], ["N", "4d", 0, 0.5, 0.25]], "relaxed_in": "r²SCAN", "starting_structure": "a calculated one from the Alexandria database"}, "ground_state": {"method": "r²SCAN", "program": "our DFT code", "energy_above_hull_meV_per_atom": 56, "magnetic_order": "none"}, "notes_on_the_results": {"notes": ["Within 1.5 eV of the Fermi level the density of states, per eV and atom and averaged over about 0.1 eV, is highest (0.46) at +0.65 eV. Within 1.5 eV of the Fermi level it is lowest (0.094) at the lower end of that range.", "The rest of the states lies in shells that aren't named, such as most elements' outer s, or in no orbital, as between the atoms. At the Fermi level it is so large that the named shells are a poor description. Most metals' empty p shells aren't projected on, so their neighbours' counts and shares take in part of that weight."]}, "run_times": {"this_property": ["Our DFT code, r²SCAN single point with density of states (6 atoms, 10×10×10 k-mesh, 18×18×18 k-mesh for the density of states): 24 s on 16 vCPUs (Intel Xeon)."]}}